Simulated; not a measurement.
{"formula": "Na2Ca3Al2F14", "space_group": "I2_13", "property": "dielectric response", "method": {"name": "r²SCAN perturbation theory, at 0 K", "program": "dft", "known_error": "In our tests against measurements, in r²SCAN, electronic permittivities of main-group and closed-shell compounds were typically 4% too high (65 crystals), and static ones under 20 were 4% off (85, mostly measured at room temperature)."}, "notes": ["The indices and the reflectance, at normal incidence, hold well below the gap and above the vibrations, and the polarisability is by Clausius and Mossotti's relation.", "Tensors have x along a and y in the plane of a and b, and a Born tensor is that of the atom at its site's listed position, with a row for each direction of the field. An element's sites are numbered in the structure's order.", "The listed frequencies are harmonic, at Γ and transverse, with each degenerate set given once. Stability away from Γ wasn't calculated.", "The static permittivity is for a cell that keeps its shape, so it leaves out any part from a piezoelectric strain.", "The remaining notes are on the crystal's structure and ground state.", "The gap of a halide in r²SCAN is typically 25 to 35% too narrow, by our tests."], "values": {"static_permittivity": 7.02, "electronic_permittivity": 1.98, "ionic_permittivity": 5.05, "refractive_index": 1.41, "principal_refractive_indices": [1.406, 1.406, 1.406], "birefringence": 0.0, "reflectance_below_the_gap": 0.028, "electronic_polarisability_Å3_per_formula_unit": 15.6, "static_permittivity_tensor": [[7.02, 0, 0], [0, 7.02, 0], [0, 0, 7.02]], "electronic_permittivity_tensor": [[1.98, 0, 0], [0, 1.98, 0], [0, 0, 1.98]], "born_charges_e": [{"site": "Na", "mean": 1.09, "tensor": [[1.09, 0.04, 0.05], [0.05, 1.09, 0.04], [0.04, 0.05, 1.09]]}, {"site": "Ca", "mean": 2.31, "tensor": [[2.35, 0, 0], [0, 2.28, 0.11], [0, 0.11, 2.29]]}, {"site": "Al", "mean": 2.78, "tensor": [[2.78, -0.04, -0.04], [-0.04, 2.78, -0.04], [-0.04, -0.04, 2.78]]}, {"site": "F1", "mean": -1.11, "tensor": [[-1.11, 0.14, 0.11], [0.11, -1.11, 0.14], [0.14, 0.11, -1.11]]}, {"site": "F2", "mean": -1.03, "tensor": [[-1.08, -0.13, 0.24], [-0.1, -1.01, -0.01], [0.23, -0.01, -1.01]]}, {"site": "F3", "mean": -1.04, "tensor": [[-1.1, 0.25, -0.07], [0.28, -1.08, -0.16], [-0.05, -0.15, -0.95]]}], "infrared_active_frequencies_cm-1": [82, 93, 109, 113, 126, 135, 162, 182, 191, 206, 212, 222, 239, 256, 270, 282, 307, 317, 320, 333, 349, 365, 387, 403, 411, 432, 448, 540, 599, 608, 638], "permittivity_that_each_adds": [1.62, 0.04, 0.19, 0.03, 0.0, 0.02, 0.0, 0.34, 0.01, 0.6, 0.03, 0.37, 0.0, 0.03, 0.24, 0.18, 0.01, 0.18, 0.52, 0.02, 0.02, 0.05, 0.0, 0.0, 0.04, 0.11, 0.0, 0.02, 0.07, 0.27, 0.02], "other_optical_frequencies_cm-1": [104, 114, 124, 146, 158, 198, 211, 229, 249, 265, 314, 332, 355, 356, 399, 423, 445, 542, 635, 637], "highest_polar_longitudinal_frequency_cm-1": 685}, "structure": {"cell": {"a": 10.201}, "sites": [["Na", "8a", 0.0844, 0.0844, 0.0844], ["Ca", "12b", 0.4663, 0, 0.25], ["Al", "8a", 0.2472, 0.2472, 0.2472], ["F", "8a", 0.4605, 0.4605, 0.4605], ["F", "24c", 0.1194, 0.136, 0.3058], ["F", "24c", 0.1364, 0.3631, 0.8142]], "relaxed_in": "r²SCAN", "starting_structure": "a measured one from the Crystallography Open Database"}, "ground_state": {"method": "r²SCAN", "program": "dft", "energy_above_hull_meV_per_atom": 0, "magnetic_order": "none"}, "notes_on_the_results": {"notes": ["Of the 5.05 that the ions add to the mean permittivity, 1.62 comes from the vibration at 82 cm⁻¹ (kinetic energy 78% Na and 18% F), 0.60 from that at 206 cm⁻¹ (51% F and 39% Ca) and 0.52 from that at 320 cm⁻¹ (81% F and 10% Ca). The polar vibrations' mean frequency, weighted by what each adds and taken over inverse squares, is 126 cm⁻¹.", "The lowest optical vibration's kinetic energy is 78% Na and 18% F, and the highest one's 51% Al and 47% F."]}, "run_times": {"this_property": ["r²SCAN DFPT Γ-point phonons, permittivity and Born charges with their ground state (42 atoms, 3×3×3 k-mesh, further k-points of its own for the field's response): 2.5 min on 16 vCPUs (Intel Xeon)."]}}